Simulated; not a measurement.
{"property": "hyperfine couplings of a paramagnetic defect, as ESR and ENDOR would see them", "host": "zinc-blende GaAs", "formula": "GaAs", "defect": "Pd on a site of Ga", "symbol": "Pd_Ga", "charge": -1, "spin_S": "1", "method": "Every coupling is calculated by DFT, and not measured, in the plane-wave PAW program VASP 6.6.1 (a patched build), with the tensors as in Szász, Hornos, Marsman and Gali (Phys. Rev. B 88, 075202). Each is under its method's name: the screened hybrid HSE06; DD-PBE0, an unscreened hybrid with a share of 1/ε∞ = 0.086 of exact exchange (with ε∞ from r²SCAN in our DFT code); the meta-GGA r²SCAN; or the GGA PBEsol. With less exact exchange a trapped carrier tends to spread further. The cell has 216 sites, on r²SCAN's lattice from our DFT code, with one mean-value k-point, a cutoff of 400 eV and the PAW files As_GW, Ga_GW and Pd_sv_GW. The starting structure and the spin came from an earlier search over sites, shapes and spins, in r²SCAN and HSE06 in our DFT code. HSE06 relaxed it at that spin, aiming at forces under 0.05 eV/Å. Each method was then made self-consistent at that one structure and spin, from HSE06's orbitals. To show the one k-point's error, which is probably smaller in the hybrids, PBEsol was also run on a 2×2×2 Monkhorst–Pack mesh. The contact term includes VASP's perturbative term for the core's polarisation at Pd, which VASP finds with a GGA's potential in every method. It leaves out the frozen core's polarisation at As and Ga. No quadrupole coupling is given for Pd and Ga, as the field gradient there depends too much on the PAW file or on spin–orbit coupling. No zero-field splitting is given, since this method can't give one for spins on heavier atoms or on separate anions. The calculation is scalar-relativistic, with no spin–orbit coupling, and so has no g shift and no orbital term. It has no vibrations either. Nuclear spins, moments and abundances are from EasySpin's table, after Stone (IAEA INDC(NDS)-0658 and 0650).", "lab_check": "For transition-metal guests' own nuclei, the method missed its check against 28 measured couplings: HSE06's median error in a coupling's size was 39%, with 8 within 30%. DD-PBE0's was 39%, r²SCAN's 51% and PBEsol's 48%. Even the 16 d³ and d⁵ ions of V to Fe, which have little orbital moment, were all too small in size in HSE06, by 30 to 57%. The 5 d⁷ and d⁸ ions of Co, Ni and Cu, whose orbital term is left out, were all too large, by 15 to 216%. For nuclei other than transition-metal guests' own, the method passed its check against 73 measured couplings of 45 centres: HSE06's median error in a coupling's size was 7%, with 65 within 30%. DD-PBE0's was 7%, r²SCAN's 10% and PBEsol's 19%. HSE06's median error in 16 measured quadrupole couplings' sizes was 8%, and 58 of 71 centres had the point group of their source's model. Signs weren't checked, and many of the measured values were read from abstracts or from others' tables. Another 8 measured centres have no finished calculation.", "known_error": "In tests in HSE06 on a few centres, the largest coupling of the atom with the most spin changed by up to 7% in a cell twice as large (5 centres, in SiC, AlN, Si₃N₄ and HfO₂), by up to 3% with a higher cutoff and finer grids (9 centres), and by under 1% when relaxed further (10). In the first two of those tests, weaker couplings changed by up to 11% and 6%. All of those were at the Γ point. For five more centres in smaller cells of InGaZnO₄, In₂O₃ and ZnO, three of them at a mean-value point, the higher cutoff and finer grids changed none by over 4%. In narrower gaps the spin reaches further, and the errors are larger: for Se⁺ in Si, in PBEsol, 512 sites on a mesh changed the nearest Si's coupling by about 20%, and a weaker one by over a factor of two. Each PAW file was tested on a few small radicals or free ions, against all-electron X2C in PySCF in the same functional, with the coupling's operator by our own code. Each isotope below has VASP's error in a for the worst test with s-like spin, and for the worst with pure p or d spin, whose a comes from polarisation alone, where there was such a test. Those errors are percentages of the all-electron HSE06 value, and a positive one lies on the side away from zero. With p or d spin, much of r²SCAN's and PBEsol's difference from HSE06 in a is this error in the core's treatment, so b and the atoms' spins compare the functionals more fairly. The field gradients weren't tested in that way. Quadrupole couplings of B, Zn, Ga, Ge and In may be somewhat off. Searching 47 defects again, with three times the random moves, found a state that was over 0.1 eV lower at 5 of their 154 stable charges (3%), all in oxides.", "definitions": "Couplings are for H = S·A·I, with the state's whole spin S, and include the sign of the isotope's magnetic moment. The isotropic part a is the contact term. The axial part b is half of the dipolar principal value of largest size, so an axial tensor has a + 2b along its axis and a − b across it. At g = 2, 28.0 MHz splits a line by 1 mT. Vzz is the electric field gradient's principal value of largest size, and η is |Vxx − Vyy|/|Vzz|. In the methods other than HSE06, b and Vzz are from the principal values whose axes lie nearest to HSE06's. An atom's spin is the net spin, in electrons, of all the space that is nearer to it than to any other atom, so a vacancy's is shared among its neighbours. The parts by angular momentum are those within its PAW sphere, which misses much of a diffuse orbital and can take in some of a neighbour's. Places are in Å from the defect's middle. They and the axes are in the Cartesian frame of the primitive cell below. A small v is a vacancy.", "notes": ["Another state, with S = 0, was relaxed too, and in HSE06 lies 0.08 eV above this one, which is too close to tell which is the ground state.", "In PBEsol the largest coupling of the atom with the most spin differs between the one k-point and the mesh by 31% of the larger, so the other methods' values may be rough too.", "Spin lies in the d shell of Pd. Except in high-spin d⁵ and octahedral d³, the missing orbital term can change its couplings by up to a factor of three, or even their sign."], "structure_in_HSE06": {"in_words": "One Pd lies on a 4-fold site of Ga, with 4 As at 2.44 to 2.46 Å.", "atoms_as_element_x_y_z_spin": ["Pd 0.00 0.00 0.00 0.72", "As 1.47 1.28 1.46 0.22", "As -1.29 -1.47 1.46 0.22", "As 1.46 -1.46 -1.30 0.22", "As -1.41 1.40 -1.44 0.02"]}, "spin_on_all_atoms_by_element": {"HSE06": {"As": 1.02, "Ga": 0.26, "Pd": 0.72}, "DD-PBE0": {"As": 1.07, "Ga": 0.29, "Pd": 0.63}, "r²SCAN": {"As": 1.06, "Ga": 0.27, "Pd": 0.67}, "PBEsol": {"As": 1.11, "Ga": 0.33, "Pd": 0.56}, "PBEsol on the mesh": {"As": 1.11, "Ga": 0.33, "Pd": 0.56}}, "isotopes": {"¹⁰⁵Pd": {"I": "5/2", "γ/2π_MHz/T": -1.959, "Q_barn": 0.66, "natural_abundance_percent": 22.33, "tests_on_radicals": {"with pure d spin": {"all_electron_a_in_HSE06_MHz": 134, "VASP's_error_percent": {"HSE06": 2, "r²SCAN": 11, "PBEsol": 0}}}}, "⁷⁵As": {"I": "3/2", "γ/2π_MHz/T": 7.315, "Q_barn": 0.314, "natural_abundance_percent": 100.0, "tests_on_radicals": {"with s-like spin": {"all_electron_a_in_HSE06_MHz": 1127, "VASP's_error_percent": {"HSE06": 2, "r²SCAN": -3, "PBEsol": 3}}, "with pure p spin": {"all_electron_a_in_HSE06_MHz": -25.0, "VASP's_error_percent": {"HSE06": 43, "r²SCAN": 218, "PBEsol": -30}}, "VASP's_error_in_b_in_HSE06_percent": 1}}, "⁶⁹Ga": {"I": "3/2", "γ/2π_MHz/T": 10.248, "Q_barn": 0.171, "natural_abundance_percent": 60.108, "tests_on_radicals": {"with s-like spin": {"all_electron_a_in_HSE06_MHz": 1783, "VASP's_error_percent": {"HSE06": 1, "r²SCAN": -4, "PBEsol": 1}}, "with pure p spin": {"all_electron_a_in_HSE06_MHz": -310, "VASP's_error_percent": {"HSE06": 6, "r²SCAN": 39, "PBEsol": 2}}, "VASP's_error_in_b_in_HSE06_percent": 3}}}, "about_the_shells": "No symmetry was imposed on the runs. The approximate point group has those of the crystal's operations that keep the nearby atoms within 0.07 Å (0.2 Å in a flexible network, if its bonds match), and the main spins and their couplings within 15%, in HSE06 or on a mesh if one was run. Spins and tensors are averaged over it, since the supercell and its k-point often have less symmetry than the defect. Where they split like nuclei by more than that, the group found is too low. A shell is the nuclei of one element that lie about as far from the defect's middle and whose principal values match within about 5% of the largest, by symmetry or by chance. Its values are their mean, and its place, neighbours and axis are those of one of them. Only the defect's own atoms, those with the most spin and the most strongly coupled are given, and none that lies nearly as close to the defect's image in the next cell. The values are for one frozen structure, whose spin can be gathered on fewer atoms than ESR finds. A real centre that hops or tunnels between like distortions shows their average, and one on another of the host's sites may differ.", "approximate_point_group": "C3v", "shells": [{"nucleus": "¹⁰⁵Pd", "count": 1, "role": "the defect's own and the one with the most spin in HSE06", "place_Å": "0.00 0.00 0.00", "neighbours": "4 As at 2.44 to 2.46 Å", "spin_on_each_atom": {"HSE06": 0.72, "DD-PBE0": 0.634, "r²SCAN": 0.669, "PBEsol": 0.563, "PBEsol on the mesh": 0.559}, "spin_in_its_sphere_in_HSE06": {"s": -0.001, "p": 0.036, "d": 0.541}, "isotropic_a_MHz": {"HSE06": 34.3, "DD-PBE0": 22.1, "r²SCAN": 32.8, "PBEsol": 11.0, "PBEsol on the mesh": 10.8}, "core's_part_of_a_in_HSE06_MHz": 10.2, "axial_b_MHz": {"HSE06": 10.5, "DD-PBE0": 9.52, "r²SCAN": 9.49, "PBEsol": 8.62, "PBEsol on the mesh": 4.29}, "principal_values_in_HSE06_MHz": [55.3, 23.8, 23.8], "axis_of_b_in_HSE06": "0.58 -0.58 0.58"}, {"nucleus": "⁷⁵As", "count": 3, "place_Å": "1.46 -1.46 -1.30", "from_the_nearest_atom_with_the_most_spin_Å": 2.44, "neighbours": "3 Ga at 2.42 to 2.45 Å and 1 Pd at 2.44 Å", "spin_on_each_atom": {"HSE06": 0.223, "DD-PBE0": 0.212, "r²SCAN": 0.215, "PBEsol": 0.196, "PBEsol on the mesh": 0.175}, "spin_in_its_sphere_in_HSE06": {"s": 0.014, "p": 0.106, "d": 0.001}, "isotropic_a_MHz": {"HSE06": 151, "DD-PBE0": 123, "r²SCAN": 141, "PBEsol": 110, "PBEsol on the mesh": 94.4}, "axial_b_MHz": {"HSE06": 33.3, "DD-PBE0": 31.3, "r²SCAN": 32.0, "PBEsol": 28.3, "PBEsol on the mesh": 23.9}, "principal_values_in_HSE06_MHz": [218, 120, 116], "axis_of_b_in_HSE06": "-0.53 0.53 0.66", "quadrupole_coupling_eQVzz/h_MHz": {"HSE06": -19.9, "DD-PBE0": -19.5, "r²SCAN": -20.3, "PBEsol": -20.3, "PBEsol on the mesh": -20.8}, "η_in_HSE06": 0.41}, {"nucleus": "⁷⁵As", "count": 6, "caution": "Some of these results are doubtful; see the notes after them.", "place_Å": "4.29 -1.47 -4.20", "from_the_nearest_atom_with_the_most_spin_Å": 6.18, "neighbours": "4 Ga at 2.45 to 2.47 Å", "spin_on_each_atom": {"HSE06": 0.03, "DD-PBE0": 0.033, "r²SCAN": 0.033, "PBEsol": 0.035, "PBEsol on the mesh": 0.028}, "spin_in_its_sphere_in_HSE06": {"s": 0.002, "p": 0.017}, "isotropic_a_MHz": {"HSE06": 20.6, "DD-PBE0": 19.4, "r²SCAN": 23.3, "PBEsol": 20.2, "PBEsol on the mesh": 19.4}, "axial_b_MHz": {"HSE06": 5.83, "DD-PBE0": 6.37, "r²SCAN": 6.37, "PBEsol": 6.69, "PBEsol on the mesh": 4.95}, "principal_values_in_HSE06_MHz": [32.3, 15.0, 14.5], "axis_of_b_in_HSE06": "-0.64 0.39 0.66", "quadrupole_coupling_eQVzz/h_MHz": {"HSE06": -7.3, "DD-PBE0": -8.17, "r²SCAN": -7.76, "PBEsol": -8.92, "PBEsol on the mesh": -4.64}, "η_in_HSE06": 0.48, "notes_on_the_results": {"caution": ["Between the one k-point and the mesh, PBEsol differs by over a third in this shell's quadrupole coupling, so every method is rough there."]}}, {"nucleus": "⁶⁹Ga", "count": 3, "place_Å": "-2.79 2.79 -0.02", "from_the_nearest_atom_with_the_most_spin_Å": 3.95, "neighbours": "4 As at 2.41 to 2.47 Å", "spin_on_each_atom": {"HSE06": 0.012, "DD-PBE0": 0.013, "r²SCAN": 0.013, "PBEsol": 0.014, "PBEsol on the mesh": 0.015}, "spin_in_its_sphere_in_HSE06": {"s": 0.004, "p": 0.009, "d": 0.001}, "isotropic_a_MHz": {"HSE06": 27.5, "DD-PBE0": 28.0, "r²SCAN": 30.3, "PBEsol": 28.7, "PBEsol on the mesh": 19.7}, "axial_b_MHz": {"HSE06": 2.05, "DD-PBE0": 2.03, "r²SCAN": 2.21, "PBEsol": 1.97, "PBEsol on the mesh": 1.86}, "principal_values_in_HSE06_MHz": [31.6, 25.5, 25.5], "axis_of_b_in_HSE06": "-0.54 0.54 0.65"}, {"nucleus": "⁶⁹Ga", "count": 6, "place_Å": "2.85 2.74 0.06", "from_the_nearest_atom_with_the_most_spin_Å": 3.95, "neighbours": "4 As at 2.45 to 2.47 Å", "spin_on_each_atom": {"HSE06": 0.024, "DD-PBE0": 0.025, "r²SCAN": 0.023, "PBEsol": 0.026, "PBEsol on the mesh": 0.023}, "spin_in_its_sphere_in_HSE06": {"s": 0.003, "p": 0.009, "d": 0.007}, "isotropic_a_MHz": {"HSE06": 21.8, "DD-PBE0": 24.5, "r²SCAN": 24.7, "PBEsol": 27.4, "PBEsol on the mesh": 25.7}, "axial_b_MHz": {"HSE06": 2.82, "DD-PBE0": 2.81, "r²SCAN": 2.78, "PBEsol": 2.71, "PBEsol on the mesh": 2.28}, "principal_values_in_HSE06_MHz": [27.4, 19.5, 18.5], "axis_of_b_in_HSE06": "-0.50 -0.50 0.71"}, {"nucleus": "⁷⁵As", "count": 1, "caution": "Some of these results are doubtful; see the notes after them.", "place_Å": "-1.41 1.40 -1.44", "from_the_nearest_atom_with_the_most_spin_Å": 2.46, "neighbours": "3 Ga at 2.41 Å and 1 Pd at 2.46 Å", "spin_on_each_atom": {"HSE06": 0.019, "DD-PBE0": 0.026, "r²SCAN": 0.019, "PBEsol": 0.031, "PBEsol on the mesh": 0.091}, "spin_in_its_sphere_in_HSE06": {"s": -0.002, "p": 0.003, "d": 0.004}, "isotropic_a_MHz": {"HSE06": -22.3, "DD-PBE0": -17.7, "r²SCAN": -12.9, "PBEsol": -13.7, "PBEsol on the mesh": 10.6}, "axial_b_MHz": {"HSE06": -2.58, "DD-PBE0": -2.52, "r²SCAN": -2.75, "PBEsol": -2.43, "PBEsol on the mesh": 8.88}, "principal_values_in_HSE06_MHz": [-27.4, -19.7, -19.7], "axis_of_b_in_HSE06": "0.58 -0.58 0.58", "quadrupole_coupling_eQVzz/h_MHz": {"HSE06": -87.1, "DD-PBE0": -80.0, "r²SCAN": -82.5, "PBEsol": -72.2, "PBEsol on the mesh": -56.9}, "η_in_HSE06": 0.0, "notes_on_the_results": {"caution": ["Between the one k-point and the mesh, PBEsol differs by over a third in this shell's largest hyperfine coupling, so every method is rough there."]}}, {"nucleus": "⁶⁹Ga", "count": 3, "caution": "Some of these results are doubtful; see the notes after them.", "place_Å": "2.90 -0.05 2.89", "from_the_nearest_atom_with_the_most_spin_Å": 4.09, "neighbours": "4 As at 2.42 to 2.46 Å", "spin_on_each_atom": {"HSE06": 0.004, "DD-PBE0": 0.006, "r²SCAN": 0.004, "PBEsol": 0.006, "PBEsol on the mesh": 0.012}, "spin_in_its_sphere_in_HSE06": {"s": -0.002, "p": -0.003, "d": 0.004}, "isotropic_a_MHz": {"HSE06": -14.8, "DD-PBE0": -12.1, "r²SCAN": -12.6, "PBEsol": -10.4, "PBEsol on the mesh": 1.01}, "axial_b_MHz": {"HSE06": -0.2, "DD-PBE0": -0.07, "r²SCAN": -0.19, "PBEsol": 0.12, "PBEsol on the mesh": 1.18}, "principal_values_in_HSE06_MHz": [-15.2, -14.6, -14.5], "axis_of_b_in_HSE06": "0.70 0.15 0.70", "notes_on_the_results": {"caution": ["Between the one k-point and the mesh, PBEsol differs by over a third in this shell's largest hyperfine coupling, so every method is rough there."]}}, {"nucleus": "⁷⁵As", "count": 3, "caution": "Some of these results are doubtful; see the notes after them.", "place_Å": "4.32 1.36 4.31", "from_the_nearest_atom_with_the_most_spin_Å": 6.25, "neighbours": "4 Ga at 2.44 to 2.45 Å", "spin_on_each_atom": {"HSE06": 0.013, "DD-PBE0": 0.015, "r²SCAN": 0.014, "PBEsol": 0.016, "PBEsol on the mesh": 0.02}, "spin_in_its_sphere_in_HSE06": {"s": 0.001, "p": 0.007}, "isotropic_a_MHz": {"HSE06": 9.67, "DD-PBE0": 8.94, "r²SCAN": 10.5, "PBEsol": 8.83, "PBEsol on the mesh": 8.95}, "axial_b_MHz": {"HSE06": 2.42, "DD-PBE0": 2.73, "r²SCAN": 2.73, "PBEsol": 2.93, "PBEsol on the mesh": 3.77}, "principal_values_in_HSE06_MHz": [14.5, 7.36, 7.13], "axis_of_b_in_HSE06": "0.61 0.51 0.61", "quadrupole_coupling_eQVzz/h_MHz": {"HSE06": -8.48, "DD-PBE0": -8.23, "r²SCAN": -8.32, "PBEsol": -7.84, "PBEsol on the mesh": -3.69}, "η_in_HSE06": 0.84, "notes_on_the_results": {"caution": ["Between the one k-point and the mesh, PBEsol differs by over a third in this shell's quadrupole coupling, so every method is rough there."]}}], "agreement_between_methods": {"about": "Each is against HSE06. The overlap is 1 − Σ|s − s′|/Σ(|s| + |s′|) over all atoms, and is 1 where their spins are the same. The counts and the mean are over the shells above that have a principal value of 5 MHz or more in HSE06, and the mean is of the changes' sizes, in the principal value whose axis lies nearest to that of HSE06's largest.", "DD-PBE0": {"overlap_of_the_atoms'_spins": 0.94, "shells_with_the_same_sign_of_a": "8 of 8", "same_strongest_shell": true, "mean_change_in_the_largest_principal_value_percent": 11}, "r²SCAN": {"overlap_of_the_atoms'_spins": 0.96, "shells_with_the_same_sign_of_a": "8 of 8", "same_strongest_shell": true, "mean_change_in_the_largest_principal_value_percent": 13}, "PBEsol": {"overlap_of_the_atoms'_spins": 0.88, "shells_with_the_same_sign_of_a": "8 of 8", "same_strongest_shell": true, "mean_change_in_the_largest_principal_value_percent": 21}}, "host_crystal": {"space_group": "F-43m", "primitive_cell_Å": ["2.8340 -2.8341 0.0000", "-2.8340 0.0000 -2.8340", "2.8340 2.8341 0.0000"], "supercell_matrix": [[3, 6, 3], [3, 0, 3], [3, 0, -3]], "nearest_image_Å": 17}, "run_times": ["a rough start in PBEsol or PBEsol+U, an HSE06 relaxation, and the couplings in HSE06 and then in the three other methods, and in PBEsol on a mesh, in VASP (216 atoms): 25,107 s on 32 vCPUs (AMD EPYC).", "a rough start in PBEsol or PBEsol+U and an HSE06 relaxation of the other state, in VASP (216 atoms): 10,518 s on 32 vCPUs (AMD EPYC)."]}